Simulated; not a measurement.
{"material": "amorphous SiO₂/largely crystalline HfO₂ with an oxide layer of 75% Ti and 25% Tc", "family": "dipole layers between amorphous silica and largely crystalline hafnia", "design": {"dopant": "Tc", "codopant": "Ti", "share": 75}, "added_cations_1e14_per_cm2": {"Tc": 1.81, "Ti": 5.44}, "method": "Learned potentials made this structure. NEP89 quenched the two films, and PET-MAD relaxed them, and then, with every mass set to 25 u, melted the middle of the stack at 5000 K, held it at 3200 K for 4.5 ps, cooled it to 1400 K in 9 ps and then to 100 K, and relaxed it. r²SCAN at 500 eV (PAW, Γ point, dipole correction) then relaxed it for up to 12 steps, towards 0.12 eV/Å. Atoms tagged 0 stayed where the potentials put them, and those tagged 2 moved as one body. The undoped stacks' and crystalline oxides' values were calculated beforehand in the DFT code, with the same PAW files. A threshold shift is the vacuum step of a blank, which is the same stack with a layer of HfO₂, less this stack's. In trials with Tc alone, no chain of bonds joined the silica to the hafnia in 8 of 11 cells. The shift of such a cell is that of two separate faces with the oxide between them, and not of a bonded gate stack.", "check_against_measurements": "This method missed its check: for six elements, differences between mean shifts were 0.32 V off, where 0.25 was allowed and predicting no change gives 0.44. That supports a large change's direction, and not its size. The other quantities are unchecked. No measured shift was compared for Tc. Measured with Ti alone, in other stacks: about +0.25 V for 1 nm of its oxide (Maeng et al., Applied Physics Letters 96, 082905, 2010).", "limits": "There is no silicon channel, gate metal or fixed charge, and the layer was put at the interface by hand. The potentials have no explicit long-range electrostatics. PET-MAD's energies favour large dipoles more than r²SCAN's do, so it probably exaggerates differences between layers. The slab's free faces can set its gap. The melt's height is fixed by an assumed volume for each oxide, which the added thickness mostly repeats.", "note": "This is one small glass. Its step scatters from glass to glass by 0.6 to 1.2 V, depending on the layer, so only the mean of many is a prediction. A state's shares are as the DFT code divides it among the atoms, and another division would give other shares.", "zero_of_the_shifts": "The blank only adds HfO₂ to HfO₂, which should shift nothing, yet its vacuum step lies 0.26 ± 0.05 V from that of the stack with no layer, for an unknown cause. So the zero of these shifts is unsure by about that much, and those from the blank were mostly more negative than the measured ones.", "threshold_shift_of_all_cells_V": {"mean": -0.349, "standard_error": 0.079, "cells": 114, "mean_from_the_stack_with_no_layer": -0.101}, "r2SCAN": {"vacuum_step_hafnia_less_silica_eV": -1.396, "slab_gap_eV": 0.413, "highest_filled_state_shares": {"O": 0.34, "Si": 0.0, "Hf": 0.03, "Ti": 0.06, "Tc": 0.57}, "lowest_empty_state_shares": {"O": 0.48, "Si": 0.0, "Hf": 0.01, "Ti": 0.07, "Tc": 0.44}, "threshold_shift_V": 0.13, "largest_force_left_eV_per_angstrom": 0.117, "dopants": {"Tc": {"effective_coordination_number": 3.77, "oxygen_bond_angstrom": 1.744, "share_of_its_oxygens_on_Si": 0.0, "share_of_its_oxygens_on_Hf": 0.38}, "Ti": {"effective_coordination_number": 4.53, "oxygen_bond_angstrom": 1.889, "share_of_its_oxygens_on_Si": 0.33, "share_of_its_oxygens_on_Hf": 0.5}}, "Si_O_Si_bridges": 42, "oxygens_on_one_Si": 12, "O_O_bonds": 1}, "structure_from_the_learned_potentials": {"cell_angstrom": [10.5, 10.5, 30.0], "elements": "O O Si O O O O O O Si Si O Si Si Si O O O Si O O O Si O O O Si Si O O Si O O O Si O Si O O Si O O O O O Si O Si O Si Si O O Si Si Si O O O O O Si O O O O Si Si O O O O Hf O O Hf Hf O O Hf O O O Hf O O O O O O O O O Hf O O O Hf Hf O O Hf O Hf O O Hf O Hf O Hf O O O Hf O Hf Hf O O O O O Hf Hf O Hf Hf Hf Hf O O O O O O Hf O O O O Hf O O O Ti Ti O O Ti O O O Ti O O O Tc O O Ti O O Ti O Tc O O O O O", "tags": "011110111000001011111011111000010110111000100010011000110110111011010101211221211111222112112222112221111222212121111222221121121111112211222222111111111111111111111111111", "positions_angstrom": [[4.499, 5.243, 8.137], [2.294, 6.305, 13.711], [2.925, 6.066, 12.206], [3.686, 4.619, 15.994], [8.5, 7.686, 10.455], [5.368, 9.921, 7.967], [4.652, 4.33, 9.249], [7.269, 9.77, 11.556], [8.212, 5.07, 10.976], [0.792, 3.009, 8.788], [7.914, 2.068, 6.513], [8.447, 5.785, 8.647], [2.76, 0.124, 5.773], [0.438, 2.083, 6.003], [7.789, 6.28, 10.025], [2.792, 8.955, 5.36], [0.253, 7.517, 14.882], [6.178, 6.589, 10.231], [8.323, 4.493, 12.458], [2.584, 4.718, 11.38], [9.229, 8.483, 12.879], [0.823, 3.657, 5.618], [3.137, 8.731, 11.057], [5.996, 0.98, 9.967], [6.865, 7.46, 12.557], [8.428, 1.388, 10.768], [1.56, 6.628, 15.156], [3.788, 9.513, 8.161], [1.086, 4.467, 8.069], [6.609, 2.054, 5.508], [2.963, 7.455, 6.19], [2.925, 1.545, 12.352], [4.731, 3.863, 5.883], [6.368, 1.555, 12.45], [3.446, 3.77, 10.33], [4.02, 1.155, 5.355], [2.172, 3.977, 15.968], [1.619, 0.476, 14.096], [4.69, 8.515, 11.523], [8.201, 5.135, 7.19], [9.337, 1.757, 5.76], [6.716, 5.608, 6.621], [9.363, 3.25, 12.362], [8.079, 3.522, 7.218], [2.84, 0.066, 7.392], [6.01, 0.874, 8.383], [2.283, 2.87, 9.607], [5.057, 2.26, 6.041], [9.622, 5.495, 6.42], [9.74, 2.171, 11.23], [7.012, 0.797, 11.197], [3.342, 8.028, 7.668], [1.396, 0.926, 5.313], [5.08, 5.308, 6.608], [1.656, 0.512, 12.455], [5.607, 2.981, 12.59], [7.493, 1.018, 7.704], [1.116, 5.207, 15.847], [0.016, 7.553, 18.516], [1.676, 6.366, 6.207], [2.504, 7.237, 11.157], [5.542, 7.136, 11.647], [10.157, 2.951, 9.88], [4.261, 6.503, 5.81], [3.28, 9.537, 9.686], [6.796, 4.072, 12.864], [0.707, 5.04, 6.557], [8.024, 8.405, 11.825], [0.707, 1.94, 7.585], [2.394, 7.39, 16.37], [5.08, 1.998, 7.654], [0.338, 1.099, 11.735], [9.079, 4.698, 23.148], [5.547, 10.17, 21.033], [6.819, 1.559, 15.925], [3.827, 2.112, 24.254], [7.327, 2.113, 24.256], [2.089, 9.564, 11.943], [5.576, 6.061, 24.629], [1.77, 8.556, 18.396], [2.15, 0.147, 21.015], [5.414, 7.487, 20.689], [6.069, 9.666, 17.06], [9.032, 8.901, 19.153], [0.323, 8.835, 22.872], [9.08, 3.256, 24.678], [3.827, 8.834, 22.869], [3.87, 7.927, 18.531], [9.021, 10.139, 20.939], [3.831, 6.113, 22.67], [5.518, 4.917, 20.973], [1.96, 3.136, 14.619], [7.321, 8.833, 22.87], [9.072, 9.947, 23.155], [7.325, 6.114, 22.67], [9.072, 0.813, 24.628], [2.145, 4.866, 20.933], [0.269, 6.39, 20.472], [5.575, 9.951, 23.158], [7.331, 3.584, 22.862], [2.076, 3.254, 24.671], [0.27, 0.835, 20.587], [5.673, 2.286, 20.66], [7.337, 1.093, 20.65], [9.108, 4.961, 21.057], [0.327, 6.115, 22.669], [5.58, 4.701, 23.147], [5.576, 0.816, 24.634], [0.324, 7.358, 24.258], [0.385, 9.876, 19.228], [3.825, 7.359, 24.258], [9.05, 7.461, 20.662], [9.071, 8.502, 24.683], [7.228, 7.759, 18.927], [9.209, 3.592, 19.524], [4.558, 6.085, 12.384], [7.239, 6.353, 20.489], [0.325, 2.111, 24.252], [2.075, 6.059, 24.625], [3.829, 3.583, 22.86], [2.075, 0.812, 24.625], [0.323, 0.864, 22.669], [7.537, 2.225, 18.778], [5.543, 8.956, 19.279], [7.322, 7.358, 24.259], [0.528, 2.47, 19.473], [5.85, 3.717, 19.2], [2.075, 9.946, 23.153], [4.028, 6.239, 17.122], [3.782, 6.256, 20.333], [7.206, 10.243, 19.161], [7.538, 4.811, 19.135], [9.018, 2.167, 20.933], [4.339, 0.226, 18.859], [3.833, 0.864, 22.671], [2.075, 8.502, 24.681], [3.956, 1.077, 20.648], [4.653, 3.216, 11.311], [7.322, 0.864, 22.672], [0.327, 3.584, 22.858], [5.572, 8.505, 24.687], [2.079, 4.698, 23.147], [9.076, 6.061, 24.626], [5.578, 3.258, 24.673], [8.943, 5.698, 13.372], [7.459, 0.678, 17.482], [1.858, 3.909, 19.189], [9.276, 3.581, 17.366], [0.224, 4.92, 19.102], [2.967, 1.729, 14.188], [5.116, 5.574, 18.658], [8.886, 10.248, 17.344], [4.977, 2.699, 17.669], [5.412, 2.637, 15.873], [5.323, 7.23, 15.884], [2.221, 10.404, 17.518], [2.023, 7.512, 20.265], [8.354, 4.353, 16.121], [6.586, 4.246, 16.259], [3.168, 2.53, 19.51], [3.229, 1.331, 17.66], [7.806, 8.398, 15.173], [2.026, 3.04, 17.299], [9.117, 7.276, 14.244], [8.815, 3.499, 14.767], [6.115, 8.774, 15.489], [8.714, 6.031, 15.986], [5.329, 9.635, 14.293], [3.892, 1.375, 15.881], [4.779, 2.835, 14.004], [2.717, 5.432, 18.549]]}, "structure_after_r2SCAN": {"cell_angstrom": [10.5, 10.5, 30.0], "elements": "O O Si O O O O O O Si Si O Si Si Si O O O Si O O O Si O O O Si Si O O Si O O O Si O Si O O Si O O O O O Si O Si O Si Si O O Si Si Si O O O O O Si O O O O Si Si O O O O Hf O O Hf Hf O O Hf O O O Hf O O O O O O O O O Hf O O O Hf Hf O O Hf O Hf O O Hf O Hf O Hf O O O Hf O Hf Hf O O O O O Hf Hf O Hf Hf Hf Hf O O O O O O Hf O O O O Hf O O O Ti Ti O O Ti O O O Ti O O O Tc O O Ti O O Ti O Tc O O O O O", "tags": "011110111000001011111011111000010110111000100010011000110110111011010101211221211111222112112222112221111222212121111222221121121111112211222222111111111111111111111111111", "positions_angstrom": [[4.499, 5.243, 8.137], [2.362, 6.241, 13.746], [2.984, 6.066, 12.232], [3.727, 4.472, 16.073], [8.632, 7.529, 10.568], [5.368, 9.921, 7.967], [4.687, 4.339, 9.261], [7.48, 9.757, 11.359], [7.968, 4.981, 10.981], [0.792, 3.009, 8.788], [7.914, 2.068, 6.513], [8.447, 5.785, 8.647], [2.76, 0.124, 5.773], [0.438, 2.083, 6.003], [7.772, 6.256, 10.037], [2.792, 8.955, 5.36], [0.29, 7.404, 14.92], [6.2, 6.758, 10.212], [8.224, 4.467, 12.48], [2.65, 4.72, 11.397], [9.27, 8.471, 12.943], [0.823, 3.657, 5.618], [3.101, 8.752, 11.063], [5.997, 0.962, 9.961], [6.846, 7.597, 12.573], [8.334, 1.589, 10.859], [1.6, 6.521, 15.19], [3.788, 9.513, 8.161], [1.086, 4.467, 8.069], [6.609, 2.054, 5.508], [2.963, 7.455, 6.19], [2.899, 1.482, 12.408], [4.731, 3.863, 5.883], [6.245, 1.351, 12.472], [3.473, 3.749, 10.349], [4.02, 1.155, 5.355], [2.208, 3.86, 16.03], [1.549, 0.367, 14.084], [4.652, 8.609, 11.571], [8.201, 5.135, 7.19], [9.337, 1.757, 5.76], [6.716, 5.608, 6.621], [9.436, 3.386, 12.368], [8.079, 3.522, 7.218], [2.84, 0.066, 7.392], [6.01, 0.874, 8.383], [2.291, 2.884, 9.609], [5.057, 2.26, 6.041], [9.622, 5.495, 6.42], [9.723, 2.257, 11.26], [7.01, 0.768, 11.191], [3.342, 8.028, 7.668], [1.396, 0.926, 5.313], [5.08, 5.308, 6.608], [1.592, 0.502, 12.451], [5.555, 2.817, 12.641], [7.493, 1.018, 7.704], [1.162, 5.088, 15.851], [0.002, 7.379, 18.616], [1.676, 6.366, 6.207], [2.525, 7.239, 11.199], [5.549, 7.254, 11.642], [10.153, 2.962, 9.87], [4.261, 6.503, 5.81], [3.272, 9.527, 9.677], [6.778, 3.862, 12.937], [0.707, 5.04, 6.557], [8.113, 8.382, 11.841], [0.707, 1.94, 7.585], [2.419, 7.249, 16.427], [5.08, 1.998, 7.654], [0.284, 1.15, 11.759], [9.048, 4.554, 23.237], [5.511, 10.016, 21.115], [6.76, 1.468, 16.023], [3.796, 1.967, 24.342], [7.296, 1.968, 24.344], [1.973, 9.574, 11.852], [5.546, 5.916, 24.718], [1.732, 8.389, 18.511], [2.115, -0.01, 21.115], [5.384, 7.333, 20.757], [6.047, 9.475, 17.219], [8.993, 8.738, 19.246], [0.292, 8.69, 22.961], [9.049, 3.111, 24.766], [3.796, 8.689, 22.958], [3.802, 7.754, 18.677], [8.993, 9.981, 21.039], [3.8, 5.968, 22.759], [5.503, 4.768, 21.078], [1.973, 2.977, 14.706], [7.291, 8.688, 22.96], [9.041, 9.802, 23.244], [7.294, 5.969, 22.759], [9.042, 0.668, 24.717], [2.104, 4.717, 21.018], [0.236, 6.214, 20.546], [5.544, 9.806, 23.247], [7.301, 3.439, 22.951], [2.045, 3.109, 24.76], [0.236, 0.679, 20.668], [5.621, 2.136, 20.766], [7.292, 0.942, 20.72], [9.104, 4.779, 21.15], [0.297, 5.97, 22.758], [5.549, 4.556, 23.236], [5.545, 0.671, 24.723], [0.293, 7.213, 24.347], [0.348, 9.706, 19.33], [3.795, 7.214, 24.347], [9.027, 7.291, 20.759], [9.04, 8.357, 24.772], [7.212, 7.59, 19.032], [9.168, 3.41, 19.606], [4.618, 6.144, 12.366], [7.192, 6.206, 20.573], [0.295, 1.966, 24.341], [2.044, 5.914, 24.714], [3.799, 3.438, 22.949], [2.045, 0.667, 24.714], [0.292, 0.719, 22.758], [7.473, 2.066, 18.891], [5.515, 8.799, 19.306], [7.291, 7.213, 24.348], [0.487, 2.299, 19.547], [5.825, 3.558, 19.299], [2.044, 9.801, 23.242], [4.079, 6.154, 17.176], [3.748, 6.116, 20.396], [7.204, 10.068, 19.272], [7.511, 4.662, 19.241], [8.986, 2.0, 21.026], [4.31, 0.086, 18.941], [3.802, 0.719, 22.76], [2.044, 8.357, 24.77], [3.926, 0.919, 20.727], [4.659, 3.152, 11.329], [7.292, 0.719, 22.761], [0.297, 3.439, 22.947], [5.542, 8.36, 24.776], [2.048, 4.553, 23.236], [9.045, 5.916, 24.716], [5.547, 3.113, 24.762], [8.721, 5.697, 13.416], [7.364, 0.394, 17.507], [1.827, 3.785, 19.231], [9.212, 3.371, 17.429], [0.176, 4.748, 19.165], [2.942, 1.554, 14.274], [5.053, 5.393, 18.77], [8.84, 10.016, 17.435], [4.936, 2.562, 17.763], [5.364, 2.543, 15.967], [5.396, 7.178, 16.193], [2.177, 10.275, 17.639], [1.968, 7.363, 20.388], [8.349, 4.195, 16.183], [6.583, 4.141, 16.357], [3.103, 2.359, 19.596], [3.182, 1.2, 17.76], [7.887, 8.219, 15.284], [2.004, 2.936, 17.368], [9.125, 7.249, 14.295], [8.774, 3.395, 14.793], [6.158, 8.713, 15.47], [8.807, 5.832, 16.097], [5.096, 9.568, 14.516], [3.842, 1.266, 15.976], [4.741, 2.683, 14.059], [2.664, 5.303, 18.63]]}, "run_times": ["melt and quench of 2 cells with the learned potential PET-MAD, 64 runs (171 atoms): 2,274 to 5,690 s each on 4 vCPUs (AMD EPYC, Intel Xeon).", "r²SCAN relaxation, 128 runs (171 atoms): 137 to 883 s each on 16 vCPUs (AMD EPYC, Intel Xeon).", "HSE06 single point, 3 runs (171 atoms): 1,009 to 1,162 s each on 16 vCPUs (AMD EPYC)."]}